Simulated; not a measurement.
{"material": "amorphous SiO₂/largely crystalline HfO₂ with an oxide layer of Tb, at 10.9×10¹⁴ cations/cm²", "family": "thinner and thicker dipole layers between amorphous silica and largely crystalline hafnia", "design": {"dopant": "Tb", "codopant": null, "share": 50, "cations": 12}, "added_cations_1e14_per_cm2": {"Tb": 10.88}, "method": "Learned potentials made this structure. NEP89 quenched the two films, and PET-MAD relaxed them, and then, with every mass set to 25 u, melted the middle of the stack at 5000 K, held it at 3200 K for 4.5 ps, cooled it to 1400 K in 9 ps and then to 100 K, and relaxed it. r²SCAN in our DFT code at 500 eV (PAW, Γ point, dipole correction) then relaxed it for up to 12 steps, towards 0.12 eV/Å. Atoms tagged 0 stayed where the potentials put them, and those tagged 2 moved as one body. The undoped stacks' and crystalline oxides' values were calculated beforehand in our DFT code, with the same PAW files. A threshold shift is the vacuum step of a blank, which is the same stack with a layer of HfO₂, less this stack's. The learned potential is poor for open 4f shells, so it melted Y in place of Tb, and only the DFT relaxation tells the two apart. There Tb is trivalent, with its 4f electrons held in the core, so their levels are left out of the gap. The blank's layer has as many cations as this one. What HSE06 adds to the blank is taken from a blank with eight. No cell was tested for whether bonds still join the silica to the hafnia.", "check_against_measurements": "At this dose the method failed its check. With La, Al and Y, mean shifts from the blank were 0.37 V off, where predicting no shift gives 0.29, though the three came out in the measured order. From the stack with no layer, which wasn't the check's zero, they were 0.20 V off. The measured values were interpolated or scaled from other doses, and the other elements and quantities are unchecked at this one. No measured shift was compared for Tb.", "limits": "There is no silicon channel, gate metal or fixed charge, and the layer was put at the interface by hand. The potentials have no explicit long-range electrostatics. PET-MAD's energies favour large dipoles more than r²SCAN's do, so it probably exaggerates differences between layers. The slab's free faces can set its gap. The melt's height is fixed by an assumed volume for each oxide, which the added thickness mostly repeats.", "note": "This is one small glass. Its step scatters from glass to glass by 0.6 to 1.2 V, depending on the layer, so only the mean of many is a prediction. A state's shares are as our DFT code divides it among the atoms, and another division would give other shares.", "caution": "Some of these results are doubtful; see the notes after them.", "zero_of_the_shifts": "The blank only adds HfO₂ to HfO₂, which should shift nothing, yet its vacuum step lies 0.41 ± 0.05 V from that of the stack with no layer, for an unknown cause. So the zero of these shifts is unsure by about that much, and those from the blank were mostly more negative than the measured ones.", "threshold_shift_of_all_cells_V": {"mean": -0.633, "standard_error": 0.089, "cells": 128, "mean_from_the_stack_with_no_layer": -0.223}, "r2SCAN": {"vacuum_step_hafnia_less_silica_eV": -0.824, "slab_gap_eV": 3.973, "highest_filled_state_shares": {"O": 0.95, "Si": 0.0, "Hf": 0.05, "Tb": 0.0}, "lowest_empty_state_shares": {"O": 0.51, "Si": 0.01, "Hf": 0.2, "Tb": 0.28}, "threshold_shift_V": -0.634, "largest_force_left_eV_per_angstrom": 0.083, "dopants": {"Tb": {"effective_coordination_number": 5.72, "oxygen_bond_angstrom": 2.299, "share_of_its_oxygens_on_Si": 0.33, "share_of_its_oxygens_on_Hf": 0.62}}, "Si_O_Si_bridges": 42, "oxygens_on_one_Si": 12, "O_O_bonds": 0}, "structure_from_the_learned_potentials": {"cell_angstrom": [10.5, 10.5, 31.0], "elements": "O O O O O O O O O Si O O Si Si O Si Si Si O O O O O O O Si O O O O O Si O O O O O O O O O O Si Si Si O Si O O O Si O O O Si Si O O Si Si Si O Si O Si Si O O Si O Si Si O Hf O O O O O O O Hf Hf O O O Hf Hf O Hf O O O Hf Hf O Hf O O O Hf O O O O O O Hf O O O O Hf O O Hf O Hf Hf O O O O Hf O Hf O O O O O Hf O Hf Hf O Hf Hf O Hf O Hf O O Tb O Tb Tb Tb O Tb O Tb Tb Tb O O O O O O O O Tb Tb O O O O Tb O Tb O O", "tags": "100100010010101110101101110110001101111000110010000000101110111110110000222121121221112121122211111112121211212221111122122112111222221221222122111111111111111111111111111111", "positions_angstrom": [[3.844, 0.597, 10.038], [7.977, 2.748, 7.077], [0.426, 9.484, 7.66], [4.898, 10.421, 15.154], [2.584, 2.646, 5.95], [4.185, 0.449, 6.411], [9.515, 9.741, 5.473], [1.66, 5.684, 10.186], [2.039, 4.202, 7.976], [7.746, 1.691, 8.273], [0.502, 9.073, 13.961], [6.371, 1.012, 7.816], [3.338, 10.035, 11.155], [0.568, 9.525, 6.033], [3.3, 6.23, 16.7], [5.083, 4.425, 9.584], [1.245, 5.697, 11.772], [9.56, 9.828, 8.447], [6.531, 10.373, 10.471], [1.297, 8.131, 5.536], [8.823, 6.471, 9.997], [4.344, 8.789, 10.772], [8.597, 4.931, 5.836], [8.755, 6.503, 14.146], [7.545, 2.134, 9.841], [3.08, 1.909, 9.438], [0.085, 3.268, 6.448], [10.122, 5.606, 12.082], [5.208, 4.606, 11.196], [8.351, 9.051, 7.692], [9.152, 0.88, 8.277], [5.559, 10.349, 7.069], [3.808, 0.135, 12.633], [3.114, 8.569, 14.155], [2.138, 6.81, 7.711], [1.746, 9.893, 11.273], [9.388, 9.226, 9.958], [5.914, 1.834, 12.04], [2.146, 2.426, 10.637], [9.245, 4.48, 8.42], [2.243, 1.184, 8.102], [7.773, 6.522, 7.787], [8.788, 6.446, 12.576], [8.355, 7.966, 10.401], [9.147, 3.828, 6.911], [1.614, 5.299, 5.653], [5.85, 2.509, 13.515], [8.038, 7.598, 5.45], [1.598, 0.23, 5.7], [6.657, 4.666, 9.046], [1.607, 3.85, 6.458], [4.051, 5.562, 8.97], [10.165, 6.702, 6.816], [6.602, 9.758, 5.929], [7.118, 1.217, 11.144], [1.216, 6.734, 6.376], [2.447, 0.596, 14.707], [7.347, 5.936, 12.022], [5.648, 9.164, 9.855], [2.69, 1.112, 6.533], [6.013, 5.15, 12.523], [1.686, 7.152, 12.42], [1.641, 7.936, 13.834], [6.796, 8.002, 10.022], [3.659, 10.113, 14.193], [8.066, 5.465, 8.967], [4.349, 2.997, 9.174], [8.381, 0.948, 12.133], [8.619, 6.443, 6.414], [5.19, 9.317, 8.301], [2.451, 5.576, 8.724], [8.099, 9.102, 6.08], [5.608, 3.933, 23.733], [4.138, 7.434, 25.12], [2.842, 2.187, 25.495], [9.47, 3.68, 16.148], [5.284, 9.183, 25.546], [9.689, 5.318, 21.304], [10.074, 7.317, 19.541], [8.137, 3.935, 23.543], [6.859, 2.325, 21.89], [6.724, 5.683, 24.023], [1.473, 2.186, 24.02], [1.457, 2.199, 21.919], [1.827, 5.814, 21.581], [1.049, 0.458, 19.541], [1.475, 9.185, 24.018], [8.62, 7.708, 18.127], [0.036, 2.183, 25.547], [8.232, 3.967, 17.876], [4.311, 2.839, 13.96], [2.843, 9.188, 25.492], [2.841, 5.69, 25.494], [4.138, 0.433, 25.123], [0.553, 5.536, 19.835], [7.404, 7.325, 19.829], [2.858, 3.379, 21.134], [2.033, 4.05, 19.412], [9.822, 3.834, 19.027], [4.676, 0.736, 17.823], [2.864, 0.223, 18.763], [2.888, 7.435, 23.535], [3.583, 9.226, 19.915], [5.282, 5.683, 25.545], [6.625, 0.489, 19.835], [8.092, 5.686, 25.499], [4.528, 4.362, 20.367], [8.413, 3.745, 21.436], [0.358, 3.936, 23.733], [6.857, 9.189, 21.858], [0.359, 7.436, 23.732], [0.036, 9.185, 25.546], [9.388, 7.435, 25.125], [2.34, 6.823, 19.254], [5.384, 6.198, 18.536], [1.746, 7.36, 17.316], [9.095, 0.626, 15.765], [0.47, 0.432, 21.335], [4.136, 3.933, 25.123], [8.138, 0.435, 23.541], [2.17, 9.285, 17.339], [8.094, 2.187, 25.5], [8.139, 7.434, 23.541], [3.755, 5.19, 18.363], [4.75, 7.219, 21.103], [6.725, 2.185, 24.025], [10.218, 8.042, 16.814], [9.36, 9.728, 21.147], [1.97, 4.582, 12.718], [2.887, 0.436, 23.537], [5.61, 0.435, 23.733], [9.39, 0.434, 25.124], [0.359, 0.435, 23.729], [1.473, 5.687, 24.019], [5.986, 5.805, 20.408], [5.284, 2.184, 25.55], [6.726, 9.185, 24.023], [7.768, 0.495, 21.443], [5.612, 7.434, 23.732], [9.388, 3.934, 25.127], [8.093, 9.188, 25.498], [2.818, 7.67, 21.202], [2.885, 3.935, 23.539], [0.035, 5.685, 25.548], [3.22, 5.252, 14.6], [6.725, 1.764, 14.66], [5.807, 8.976, 19.771], [8.909, 2.162, 14.301], [3.727, 1.958, 16.075], [3.557, 1.805, 20.162], [5.558, 2.341, 19.263], [9.355, 1.897, 21.283], [8.827, 7.53, 21.483], [2.226, 2.319, 12.803], [0.64, 10.306, 15.93], [7.143, 2.347, 17.568], [4.984, 5.83, 13.521], [1.883, 1.386, 17.219], [0.716, 5.576, 17.614], [0.251, 1.517, 13.302], [6.735, 3.877, 13.317], [8.831, 8.023, 11.98], [7.223, 4.105, 19.723], [6.812, 0.401, 16.517], [0.932, 3.309, 17.389], [1.43, 6.808, 15.02], [7.28, 9.115, 17.756], [7.167, 5.556, 21.974], [1.526, 9.152, 21.876], [9.902, 5.904, 15.732], [4.368, 3.517, 17.587], [10.282, 10.163, 12.139], [8.244, 5.944, 17.286], [2.18, 3.604, 15.585]]}, "structure_after_r2SCAN": {"cell_angstrom": [10.5, 10.5, 31.0], "elements": "O O O O O O O O O Si O O Si Si O Si Si Si O O O O O O O Si O O O O O Si O O O O O O O O O O Si Si Si O Si O O O Si O O O Si Si O O Si Si Si O Si O Si Si O O Si O Si Si O Hf O O O O O O O Hf Hf O O O Hf Hf O Hf O O O Hf Hf O Hf O O O Hf O O O O O O Hf O O O O Hf O O Hf O Hf Hf O O O O Hf O Hf O O O O O Hf O Hf Hf O Hf Hf O Hf O Hf O O Tb O Tb Tb Tb O Tb O Tb Tb Tb O O O O O O O O Tb Tb O O O O Tb O Tb O O", "tags": "100100010010101110101101110110001101111000110010000000101110111110110000222121121221112121122211111112121211212221111122122112111222221221222122111111111111111111111111111111", "positions_angstrom": [[3.89, 0.567, 9.966], [7.977, 2.748, 7.077], [0.426, 9.484, 7.66], [4.965, 10.244, 15.015], [2.584, 2.646, 5.95], [4.185, 0.449, 6.411], [9.515, 9.741, 5.473], [1.603, 5.621, 10.135], [2.039, 4.202, 7.976], [7.746, 1.691, 8.273], [0.58, 8.932, 13.857], [6.371, 1.012, 7.816], [3.388, 9.987, 11.062], [0.568, 9.525, 6.033], [3.338, 6.026, 16.529], [5.081, 4.408, 9.562], [1.233, 5.63, 11.722], [9.56, 9.828, 8.447], [6.598, 10.318, 10.406], [1.297, 8.131, 5.536], [8.89, 6.453, 9.97], [4.383, 8.727, 10.709], [8.597, 4.931, 5.836], [8.641, 6.507, 14.141], [7.558, 2.14, 9.829], [3.101, 1.887, 9.424], [0.085, 3.268, 6.448], [10.122, 5.571, 12.158], [5.218, 4.548, 11.173], [8.351, 9.051, 7.692], [9.152, 0.88, 8.277], [5.559, 10.349, 7.069], [3.904, 0.055, 12.522], [3.202, 8.428, 13.978], [2.138, 6.81, 7.711], [1.801, 9.841, 11.184], [9.412, 9.192, 9.942], [5.94, 1.776, 11.952], [2.175, 2.37, 10.632], [9.245, 4.48, 8.42], [2.243, 1.184, 8.102], [7.773, 6.522, 7.787], [8.765, 6.431, 12.579], [8.388, 7.931, 10.381], [9.147, 3.828, 6.911], [1.614, 5.299, 5.653], [5.903, 2.443, 13.422], [8.038, 7.598, 5.45], [1.598, 0.23, 5.7], [6.657, 4.666, 9.046], [1.607, 3.85, 6.458], [4.051, 5.562, 8.97], [10.165, 6.702, 6.816], [6.602, 9.758, 5.929], [7.161, 1.164, 11.092], [1.216, 6.734, 6.376], [2.516, 0.438, 14.555], [7.387, 5.87, 11.931], [5.695, 9.111, 9.825], [2.69, 1.112, 6.533], [6.069, 5.086, 12.467], [1.711, 7.106, 12.248], [1.726, 7.815, 13.693], [6.833, 7.944, 9.989], [3.733, 9.968, 14.048], [8.066, 5.465, 8.967], [4.351, 2.989, 9.135], [8.423, 0.878, 12.062], [8.619, 6.443, 6.414], [5.19, 9.317, 8.301], [2.451, 5.576, 8.724], [8.099, 9.102, 6.08], [5.736, 3.655, 23.451], [4.266, 7.156, 24.838], [2.97, 1.909, 25.213], [9.56, 3.459, 15.926], [5.413, 8.905, 25.264], [9.803, 5.076, 21.072], [10.202, 7.063, 19.254], [8.265, 3.657, 23.261], [6.951, 2.063, 21.569], [6.852, 5.405, 23.742], [1.602, 1.909, 23.738], [1.57, 1.95, 21.642], [1.979, 5.463, 21.331], [1.129, 0.198, 19.282], [1.603, 8.907, 23.736], [8.706, 7.438, 17.852], [0.164, 1.905, 25.265], [8.309, 3.746, 17.641], [4.373, 2.802, 13.854], [2.971, 8.91, 25.211], [2.969, 5.412, 25.212], [4.266, 0.156, 24.841], [0.638, 5.284, 19.591], [7.532, 7.04, 19.559], [2.93, 3.212, 20.916], [2.13, 3.827, 19.133], [9.886, 3.598, 18.821], [4.797, 0.507, 17.646], [2.986, 0.018, 18.581], [3.016, 7.157, 23.254], [3.685, 8.974, 19.7], [5.411, 5.405, 25.264], [6.784, 0.212, 19.506], [8.22, 5.408, 25.217], [4.623, 4.145, 20.136], [8.536, 3.495, 21.159], [0.486, 3.658, 23.452], [6.98, 8.92, 21.567], [0.487, 7.158, 23.451], [0.164, 8.907, 25.264], [9.517, 7.157, 24.844], [2.418, 6.585, 19.052], [5.43, 6.078, 18.335], [1.779, 7.165, 17.152], [9.145, 0.417, 15.639], [0.567, 0.183, 21.078], [4.265, 3.655, 24.842], [8.266, 0.157, 23.259], [2.269, 9.066, 17.16], [8.222, 1.909, 25.218], [8.267, 7.156, 23.259], [3.843, 4.993, 18.162], [4.862, 6.969, 20.887], [6.853, 1.908, 23.744], [10.309, 7.828, 16.585], [9.467, 9.482, 20.832], [1.966, 4.519, 12.648], [3.016, 0.158, 23.255], [5.738, 0.158, 23.452], [9.518, 0.156, 24.842], [0.487, 0.157, 23.448], [1.601, 5.409, 23.738], [6.094, 5.571, 20.166], [5.412, 1.906, 25.268], [6.854, 8.907, 23.741], [7.874, 0.222, 21.145], [5.74, 7.156, 23.45], [9.516, 3.656, 24.845], [8.222, 8.91, 25.216], [2.943, 7.415, 20.959], [3.013, 3.658, 23.257], [0.163, 5.408, 25.266], [3.317, 5.089, 14.483], [6.721, 1.643, 14.555], [5.908, 8.683, 19.454], [8.93, 1.993, 14.214], [3.873, 1.771, 15.92], [3.644, 1.609, 19.929], [5.684, 2.122, 19.111], [9.457, 1.645, 21.026], [8.946, 7.305, 21.207], [2.247, 2.232, 12.818], [0.712, 10.12, 15.811], [7.229, 2.142, 17.347], [5.078, 5.79, 13.472], [2.052, 1.184, 17.056], [0.768, 5.348, 17.377], [0.295, 1.367, 13.257], [6.796, 3.806, 13.24], [8.836, 7.993, 11.964], [7.308, 3.89, 19.465], [6.866, 0.151, 16.374], [1.005, 3.068, 17.183], [1.526, 6.651, 14.833], [7.33, 8.797, 17.509], [7.286, 5.294, 21.708], [1.613, 8.879, 21.601], [10.031, 5.652, 15.447], [4.512, 3.351, 17.37], [10.338, 10.06, 12.074], [8.342, 5.691, 17.012], [2.195, 3.364, 15.332]]}, "notes_on_the_results": {"known_limit": "Where our DFT code holds a lanthanide's 4f shell in the core, it uses pslibrary's PAW files with an added f projector. That projector was set by agreement with VASP, so a repeat in VASP isn't wholly independent. "}, "run_times": ["melt and quench of 2 cells with the learned potential PET-MAD, 64 runs (174 atoms): 2,714 to 5,619 s each on 4 vCPUs (AMD EPYC, Intel Xeon).", "r²SCAN relaxation in our DFT code, 128 runs (174 atoms): 144 to 793 s each on 16 vCPUs (AMD EPYC, Intel Xeon).", "HSE06 single point in our DFT code, 4 runs (174 atoms): 538 to 1,112 s each on 16 vCPUs (AMD EPYC, Intel Xeon)."]}